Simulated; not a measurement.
{"material": "amorphous C₅₇H₄₃ at 2.481 g/cm³", "nominal_atomic_percent": {"C": 57.0, "H": 43.0}, "how_its_cells_were_made": "Learned potentials (NEPs) cooled 6 melts of about 144 atoms (starting temperature 4000 K) at 8.8 K/ps, at the stated density. Of several coolings of each, the amorphous one of lowest energy was annealed by the learned potential PET-MAD. The amorphous ones were 6 from NEP89. VASP, in r²SCAN+rVV10 without spin, then relaxed each glass's atoms at 0 K. Springs hindered gas molecules from forming while it was hot. The density is an input. So fast a quench leaves far more dangling bonds than a real film has, and the composition may really crystallise or unmix.", "cell": "Number 3 of 6. One cell's values scatter about the glass's.", "atoms_in_the_cell": {"C": 82, "H": 62}, "structure": {"method": "A learned potential's quench, last relaxed in r²SCAN+rVV10 by our DFT code.", "cubic_cell_side_angstrom": 8.883, "positions_angstrom": {"C": [[5.01, 5.38, 4.15], [3.27, 3.35, 8.12], [4.27, 8.61, 5.36], [5.29, 4.17, 7.03], [1.01, 8.07, 4.99], [1.95, 5.87, 3.82], [1.55, 1.63, 7.68], [0.86, 7.91, 7.32], [3.15, 0.27, 3.2], [3.28, 0.63, 4.64], [6.79, 0.03, 6.62], [8.21, 0.0, 1.68], [4.83, 6.48, 7.74], [4.98, 6.07, 5.5], [0.96, 7.22, 2.03], [3.86, 3.63, 2.74], [0.83, 3.55, 2.19], [3.79, 1.59, 1.02], [6.77, 4.25, 7.32], [7.62, 4.18, 6.08], [5.92, 2.12, 5.19], [7.52, 1.01, 3.87], [6.36, 6.55, 5.99], [4.76, 3.51, 8.18], [3.01, 1.4, 2.27], [3.94, 3.84, 1.44], [6.84, 3.41, 5.06], [8.24, 2.28, 3.45], [1.28, 5.84, 2.46], [0.12, 3.6, 6.37], [7.7, 2.89, 0.96], [4.51, 5.4, 6.72], [2.02, 8.09, 1.37], [5.14, 6.25, 3.16], [2.91, 2.61, 3.22], [8.3, 4.69, 3.62], [5.55, 8.51, 4.56], [2.07, 4.49, 4.29], [6.51, 3.81, 1.38], [6.95, 5.44, 8.23], [5.17, 4.09, 0.64], [7.55, 5.69, 5.62], [0.79, 1.24, 6.46], [0.85, 2.44, 5.63], [2.49, 2.79, 5.76], [6.21, 3.5, 2.83], [0.69, 2.3, 4.17], [0.15, 4.85, 2.36], [3.37, 2.15, 4.64], [7.41, 3.5, 3.72], [6.05, 1.03, 4.12], [3.86, 7.16, 5.38], [1.24, 5.06, 8.41], [3.39, 7.53, 1.45], [8.73, 2.4, 2.03], [2.29, 7.47, 7.35], [6.96, 0.56, 1.03], [4.68, 2.78, 4.74], [2.64, 6.65, 6.13], [1.61, 3.29, 3.45], [2.63, 4.73, 7.95], [3.02, 5.2, 6.56], [1.87, 0.51, 2.13], [6.1, 1.4, 6.53], [6.12, 8.47, 0.27], [7.8, 8.69, 3.07], [1.5, 6.66, 5.09], [4.93, 3.9, 3.68], [2.82, 2.3, 7.15], [3.98, 8.12, 2.67], [2.6, 4.23, 5.5], [5.08, 7.69, 3.33], [6.28, 6.64, 7.52], [7.27, 1.7, 0.17], [8.57, 7.46, 1.32], [6.29, 5.11, 0.69], [6.61, 7.95, 5.47], [3.14, 2.88, 0.61], [6.77, 8.02, 7.89], [0.77, 8.77, 6.14], [0.46, 1.03, 1.65], [7.82, 5.93, 4.17]], "H": [[8.68, 7.2, 0.29], [6.22, 5.98, 1.3], [8.41, 5.09, 1.51], [0.19, 4.45, 4.34], [1.76, 8.24, 0.35], [6.92, 8.08, 3.0], [7.93, 0.84, 4.86], [7.56, 7.91, 4.98], [4.95, 5.89, 2.18], [5.44, 1.22, 3.25], [1.03, 2.34, 8.3], [5.01, 3.52, 6.2], [1.21, 8.6, 4.09], [2.37, 0.42, 5.14], [0.68, 4.21, 8.74], [0.81, 4.42, 6.37], [7.82, 0.33, 6.58], [1.26, 5.78, 0.32], [4.6, 6.23, 8.76], [5.19, 0.07, 0.02], [8.0, 5.63, 8.42], [0.72, 1.13, 0.61], [3.38, 6.45, 1.43], [0.68, 5.5, 7.62], [0.85, 7.7, 2.97], [3.57, 1.53, 7.09], [2.89, 8.38, 7.39], [1.09, 1.32, 3.95], [4.45, 0.09, 6.36], [3.52, 7.07, 4.39], [1.85, 0.81, 8.31], [7.77, 6.84, 1.71], [0.75, 6.04, 5.54], [7.0, 3.38, 7.89], [2.95, 6.17, 3.54], [6.35, 1.93, 8.57], [0.56, 8.45, 8.19], [6.98, 6.32, 3.64], [7.8, 7.93, 8.12], [0.2, 7.06, 7.23], [3.24, 5.31, 8.63], [5.98, 2.46, 2.65], [1.43, 3.72, 1.34], [3.97, 7.84, 0.59], [5.19, 1.4, 7.09], [6.11, 4.17, 5.02], [2.52, 6.93, 8.25], [3.57, 0.79, 0.32], [8.29, 3.52, 0.3], [8.32, 6.16, 6.21], [4.86, 1.68, 1.15], [4.36, 7.42, 7.51], [5.88, 7.63, 0.9], [8.61, 6.64, 4.07], [0.05, 3.27, 7.39], [2.13, 2.71, 0.85], [8.0, 1.43, 8.29], [2.08, 5.42, 1.85], [8.5, 8.12, 3.62], [6.79, 2.05, 7.01], [5.09, 2.49, 8.2], [6.33, 0.93, 1.82]]}}, "density": {"method": "It's an input.", "g_per_cm3": 2.48}, "pressure": {"method": "The static pressure at that density, in r²SCAN+rVV10 by our DFT code.", "known_error": "It was within 1.5 GPa of VASP's in 19 films. It depends on the quench, and isn't a prediction of a deposited film's stress.", "caution": "Some of these results are doubtful; see the notes after them.", "gpa": 29.4, "notes_on_the_results": {"caution": ["At this density the quenched network is strongly compressed, so the values below aren't those of a film that is free of stress."]}}, "thermal_conductivity": {"method": "Calculated by the harmonic theory of Allen and Feldman, in r²SCAN+rVV10 without spin, by our plane-wave PAW DFT code. That relaxed the cell's atoms again at its volume, to 0.003 eV/Å, and found its force constants by perturbation theory, at 500 eV and the k-point (¼, ¼, ¼). They were interpolated to 4×4×4 wavevectors. The long-ranged forces of the Born charges are left out in this cell, where the filled and empty levels at that k-point, which may be a defect's, lie within 0.5 eV, and the levels there are smeared by 0.05 eV. A mode's diffusivity sums its couplings to the others by the heat flux, and we gave that sum's delta function a Gaussian's standard deviation of 2.7 meV, which is four spacings of the lower half of the modes. The modes have Bose–Einstein statistics, and the structure is frozen at every temperature. Anharmonicity, the long free paths of sound waves, any electrons' heat and a film's interfaces are left out.", "known_error": "It failed its check, and can read far too low. For 17 films of silicon nitride, silicon and carbon at room temperature, it gave a median 0.7 of the measured value, and 0.4 to 1.0 for eight in ten. It told them apart no better than one constant does. Hydrogenated silicon came out at a third of the measured value, and a bulk diamond-like carbon at under a tenth. Three carbon films read 0.8 to 1.5 at room temperature, and 0.4 to 0.9 at 100 K.", "cautions": ["Some of these results are doubtful; see the notes after them."], "at_300_k_w_per_m_k": 1.48, "along_x_y_and_z_at_300_k_w_per_m_k": [1.37, 1.74, 1.31], "by_temperature_w_per_m_k": {"100 K": 0.397, "150 K": 0.706, "200 K": 0.996, "250 K": 1.25, "300 K": 1.48, "400 K": 1.83, "500 K": 2.07, "600 K": 2.25}, "notes_on_the_results": {"cautions": ["In this cell, halving or doubling the Gaussian changes the value at 300 K by 14%.", "In this cell, halving or doubling the Gaussian changes the value at 100 K by 41%."]}}, "run_times": ["r²SCAN+rVV10 relaxation, perturbation theory and Allen–Feldman sums in our DFT code (144 atoms): 441 s on 16 vCPUs (AMD EPYC)."]}